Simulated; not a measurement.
{"formula": "K3WS4", "space_group": "Pnma", "property": "relaxed structure and formation energy", "method": {"name": "r²SCAN+rVV10", "program": "dft"}, "notes": ["A learned potential took the relaxation's first steps, and DFT finished it. No distortion of lower symmetry was looked for, except any that an order of spins or orbitals brings, so the crystal may be unstable against one.", "The values with spin–orbit coupling rest on a further run, with no atom moved and the spins started along c. All the others leave it out.", "The hull is built from a list of measured and predicted phases of these elements, in the same method. Most of those were relaxed by a learned potential and then loosely by DFT, which in a few left the potential's cell as it was.", "In our tests the cohesive energies of 22 transition metals missed by 0.4 eV per atom on average, and a compound carries its elements' errors in proportion.", "A label such as K1 counts that element's sites, in the structure's order.", "The formation energy is relative to bcc K, bcc W and orthorhombic S₈.", "Our list of phases has no other structure of this formula, so none was compared.", "The magnetic orders were compared without spin–orbit coupling, which is strong on W, and can change which is lowest.", "r²SCAN+rVV10 can choose the wrong magnetic order, or give one to a crystal that really has none."], "caution": "Some of these results are doubtful; see the notes after them.", "values": {"formation_energy_eV_per_atom": -1.156, "energy_above_hull_meV_per_atom": 0, "cohesive_energy_eV_per_atom": 4.09, "band_gap_eV": 0.16, "gap_is_direct": true, "least_direct_gap_eV": 0.16, "density_g_per_cm3": 3.19, "volume_Å3_per_atom": 27.97, "magnetic_order": "antiferromagnetic", "kind_of_order_is_decided_in_this_method": true, "net_moment_μB_per_formula_unit": 0.0, "formation_energy_with_spin_orbit_eV_per_atom": -1.15, "band_gap_with_spin_orbit_eV": 0.15, "dimensions_of_bonding": 3, "is_polar": false, "nearest_neighbours_Å": {"W–S": 2.23, "K–S": 3.09}, "neighbours": {"K1": "7 S at 3.09 to 3.56 Å", "K2": "7 S at 3.17 to 3.55 Å [1 more S at 4.24 Å]", "W": "4 S (2 at 2.23, 1 at 2.24 and 1 at 2.25 Å) [WS₄ tetrahedron, angles 107 to 116°]", "S1": "1 W at 2.24 Å and 5 K (1 at 3.09 and 4 at 3.17 Å)", "S2": "1 W at 2.25 Å and 6 K at 3.30 to 3.55 Å", "S3": "1 W at 2.23 Å and 5 K at 3.20 to 3.56 Å"}, "shortest_distances_of_other_pairs_Å": {"K–W": 3.74, "K–K": 3.74}, "lowest_mixture_of_other_formulas": [{"formula": "K2WS4", "space_group": "Pnma", "share_of_atoms": 0.729, "formation_energy_eV_per_atom": -1.136, "structure_is_from": "the Materials Project"}, {"formula": "K2S", "space_group": "Fm-3m", "share_of_atoms": 0.25, "formation_energy_eV_per_atom": -1.27, "structure_is_from": "the Materials Project"}, {"formula": "W", "share_of_atoms": 0.021}], "energy_above_that_mixture_meV_per_atom": -10}, "structure": {"cell": {"a": 9.159, "b": 10.481, "c": 9.324}, "sites": [["K", "4c", 0.1354, 0.25, 0.0789], ["K", "8d", 0.0521, 0.544, 0.2921], ["W", "4c", 0.2169, 0.25, 0.5144], ["S", "4c", 0.1978, 0.25, 0.7537], ["S", "4c", 0.4957, 0.25, 0.0902], ["S", "8d", 0.1687, 0.5696, 0.9544]], "relaxed_in": "r²SCAN+rVV10", "before_relaxation": {"source": "a guess, made by putting other elements into another crystal's structure, and relaxing or resizing it with learned potentials", "space_group": "Pnma", "cell": {"a": 9.288, "b": 10.732, "c": 9.437}, "sites": [["K", "4c", 0.1392, 0.25, 0.0781], ["K", "8d", 0.0526, 0.5439, 0.2913], ["W", "4c", 0.2175, 0.25, 0.5148], ["S", "4c", 0.1988, 0.25, 0.7501], ["S", "4c", 0.4973, 0.25, 0.0796], ["S", "8d", 0.1659, 0.5787, 0.9495]]}}, "notes_on_the_results": {"notes": ["The relaxed crystal is itself among the listed phases, one built by analogy with a form of K₃CrS₄.", "The band gap is direct, at the zone-boundary point k = (0.5, 0, 0). Here k is in the reciprocal axes of the conventional cell.", "Spin–orbit coupling changes the gap by at most a third, and on average narrows the direct gaps by under a third of the least one, so the bands are taken not to be inverted by it.", "Calculated moments can open a gap as narrow as this crystal's in one that is really a metal, as r²SCAN's do in TaSe₂, though a real gap may also be wider."], "on_the_method": {"known_error": "On compounds with a large volume per atom in our tests, it missed measured formation enthalpies by 0.06 eV per atom and volumes by 1.7% on average. Its competing phases and elements may have used any of our builds. Put on one zero, their energies agreed within 0.13 meV per atom in nine of ten, but about one magnetic run in fifty ended in another state."}}, "run_times": {"relaxation_and_ground_state": ["The learned potential PET-MAD, first guess at the structure, which DFT may not use (32 atoms): 14 s on 4 vCPUs (Intel Xeon).", "r²SCAN+rVV10 single point, 18 runs: from 11 s (32 atoms, 48 k-points, spin-polarised, light settings) to 2.3 min (64 atoms, 24 k-points, spin-polarised, light settings) on 16 vCPUs, summing to 9.6 min.", "r²SCAN+rVV10 relaxation (32 atoms, 54 k-points, spin-polarised, 6 steps): 1.8 min on 16 vCPUs (Intel Xeon).", "r²SCAN+rVV10 single point with band energies, 3 runs (32 atoms, spin-polarised): from 17 s (3×3×3 k-mesh, bands at 10 k-points) to 2.8 min (54 k-points, bands at 36 k-points) on 16 vCPUs, summing to 4.0 min.", "r²SCAN+rVV10+SOC single point with band energies, 2 runs (32 atoms, 3×3×3 k-mesh): 81 s (bands at 10 k-points) and 1.9 min (with a search for the band edges over many further k-points) on 16 vCPUs (Intel Xeon).", "Together these used 5.0 vCPU-hours."]}}